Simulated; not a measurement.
{"defect": "a dangling bond on Si, backed by three O", "passivant": "Al in place of the Si", "place": "4.3 Å into the amorphous SiO₂ from interface 2, Si(110) under SiO₂", "stack": "SiO₂ on Si(110)", "series": ["one dangling bond's passivants (at H127, a dangling bond on Si, backed by three O) in a stack of SiO₂ on Si(110), by the passivant", "Al in place of the Si on the dangling bonds in a stack of SiO₂ on Si(110)", "Al in place of the X (X is the site's own atom), at the dangling bond that H127 leaves in a stack of SiO₂ on Si(110), and in stacks of the same bonding, by the channel's share of Ge"], "model": "The clean cell has 231 atoms and is 10.9 × 11.5 Å in the plane. It repeats 19 Å of Si and 12 Å of amorphous SiO₂, with no vacuum. In the plane the Si has r²SCAN's lattice constant (a = 5.444 Å). The film is one small, fully bonded network of about 2.3 g/cm³, which stands in for the glass. The channel's atoms with one, two and three bonds to O number 10, 1 and 0 at interface 1, and 10, 0 and 0 at interface 2. The cell is one of 48 networks that were annealed by switching bonds under a model of springs, with six H atoms on chosen sorts of site. The learned potential PET-MAD relaxed the lowest, and r²SCAN chose among eight for a low energy, a clean gap, a small field in the channel and a usual density. The cell was aged until 47 anneals and pushes with PET-MAD proposed nothing that r²SCAN put 0.01 eV lower. r²SCAN then relaxed its atoms and its period. A real interface has many local structures, and this is only one.", "method": "Plane-wave PAW DFT in our DFT code, with waves that fade out about a cutoff of 510 eV and end at 561, the one k-point (¼, ¼, ¼) and 0.01 eV of Gaussian smearing. The meta-GGA r²SCAN and the screened hybrid HSE06 each relaxed all the atoms, at a fixed lattice. The learned potential PET-MAD, which knows no charge, relaxed 22 starts of the bare defect and 14 with the passivant, and proposed their forms. Rough neutral single points, and then the relaxed states' orbitals, suggested which charges could be stable with the Fermi level between about -1.6 and 2.7 eV on HSE06's scale below. No charge past ±4 was tried, nor past ±2 in a cell that differs from the clean one only by an O atom or an added H. r²SCAN relaxed the likeliest forms, and any that were built by rule, with the charge +1, 0 or −1 when bare and 0 with the passivant. HSE06 relaxed the lowest of them, and further starts. Each charge's lowest state was then solved again with a free spin and a search for lower electronic states. A charge counts only if it stays at the defect, and its periodic images are removed by this study's own solution of Komsa and Pasquarello's model for layered dielectrics. The single points are only of the charges that HSE06 holds. So small a cell can't show a shallow level. A layer's band edges are calculated apart, in the same functional on a k-mesh, and lined up by the potential at its inner atoms. They are the bulk material's, and lack a thin layer's confinement, though a monolayer's are those of the lone sheet. A crystal's have r²SCAN's shift from spin–orbit coupling, which nothing else has, and a glass's lie in the tails of its bands. No energy has vibrations or temperature.", "known_errors": "Against 10 measured activation energies of H₂'s reaction with dangling bonds and of the H's loss, with zero-point terms, HSE06 was 0.35 eV off on average (16% of their size). That missed our marks, but beat predicting no change between like cases. The others' mean misses were: HISS 0.36 eV (17%), r²SCAN 0.39 eV (18%). At the Si and Ge of a channel, its barriers counted from H₂ in the gas were on average 0.33 eV too low (21%), and its energies to free an H atom 0.48 eV too high (18%). Some of the measured barriers count from H₂ dissolved in the oxide, which could move that first error by 0.1 eV (6%) either way. Those are all in Si, SiGe, SiC or SiO₂, and no other material's, passivant's or step's energy was checked. r²SCAN's anharmonic X–H stretches were on average 2.6% from 12 measured ones, some of them on free surfaces. That failed our check, as it did no better between like cases than predicting no change. Against 10 measured levels of dangling bonds at Si and SiC under SiO₂, HSE06 was 0.58 eV off on average (28% of the gap). That failed our check, as it did no better between like cases than predicting no change. On Si its +1/0 levels were on average 0.31 eV too low (28%), and its 0/−1 levels 0.13 eV too high (12%). On SiC those of a C adatom over a second-layer C, which may not be the measured centre, were 2.01 eV too high (62%). Against 46 measured levels of main-group defects in bulk crystals, placed in the middle of such stacks' channels, HSE06 gave a value for 43, and was 0.13 eV off on average (7% of the gap). That missed our marks, but beat predicting no change between like cases. Against 24 measured levels of transition metals placed likewise, HSE06 was 0.18 eV off on average (13% of the gap). That passed our check. Against 9 measured levels in insulators, which are less surely assigned, HSE06 gave a value for 7, and was 0.54 eV off on average (8% of the insulator's calculated gap), mostly too low. That missed our marks, but beat predicting no change between like cases. Against 36 measured valence offsets at insulators, HSE06 was 0.73 eV off on average (36% of their size), mostly too low. That missed our marks, but beat predicting no change between like cases. HSE06's isotropic hyperfine couplings were a median of 22% from 9 measured ones. That missed our marks, but beat predicting no change between like cases. This stack's HSE06 barrier for holes from Si into amorphous SiO₂, as a mean over its interfaces, is 0.91 eV (20%) under the median of 4 laboratories' measurements. This stack's HSE06 barrier for electrons from the valence edge of Si into amorphous SiO₂, as a mean over its interfaces, is 0.33 eV (8%) under the median of 2 laboratories' measurements. A 4×4 k-mesh moved r²SCAN's formation energies of seven defects by up to 0.03 eV (about 1%) in a stack on Si that is 12 Å wide, and a Si vacancy's by 0.18 eV (about 5%) in one of 11 Å. The search for forms had one round unless the method says two, and it can miss a lower one, above all in a glass. After one round, a harder search put some charge over 0.1 eV lower in r²SCAN in 18 of 70 random defects, by 0.55 eV on average (19% of those formation energies) and up to 1.3. After two, a third round did so in 8 of 50 others, by 0.47 eV on average (23% of those formation energies) and up to 1.0. A state with fewer than two unpaired electrons had our DFT code's light search for lower electronic states, and its standard one lowered none of 180 such states. In 139 defects, VASP's r²SCAN levels on the same structures differed by 0.02 eV on average (0.8% of the first layer's HSE06 gap). In 73 cases drawn at random, a wider search from another seed found a passivated form over 0.1 eV lower in r²SCAN for 21, by up to 3.44 eV (74% of its binding energy). In 69 cases, VASP's r²SCAN binding energy on the same structures differed by 0.03 eV on average (0.5%).", "notes": ["Bare: The defect may have further levels in its own layer's wider gap, since a charge whose orbital lies in the bands of Si can't be kept on it here.", "Bare: At a level outside the gap of Si, one of the two charges would in time give its carrier to those bands. It stays at the defect here, since this thin cell's gap is wider or its own atoms hold it.", "With the passivant: No other charge was run, as no form had an orbital at the defect that could take one in that range. This cell can't show a shallow level.", "With the passivant: The defect may have further levels in its own layer's wider gap, since a charge whose orbital lies in the bands of Si can't be kept on it here.", "Bare: In a separate study of the same states, a cell of twice the area moved HSE06's level +1/0 by -0.12 eV (10% of the gap). So the levels aren't converged to better than that."], "conventions": "Edges, levels and orbitals count from each functional's own valence edge of Si, where that layer comes nearest to the bare defect. A built-in field makes that edge vary with depth, which moves any energy that changes the charge. A binding energy is what it takes to remove the passivant, and a reaction energy is negative where passivation gives energy off. A solid element has its r²SCAN structure, a dense k-mesh, and no spin unless it's Cr, Mn, Fe, Co or Ni. A hybrid's energy for a metal is a doubtful zero, as the program often warned there of an unstable state, and its search lowered Co and Ni by 0.1 to 0.3 eV an atom. An energy at an edge or at mid-gap has the Fermi level there in Si, and each defect in its lowest held charge. Atoms keep their numbers in the clean stack, added ones follow those, and z runs across the layers. Each near atom is at its periodic image nearest the defect, so a bond may cross the cell's edge. An IAO charge is an atom's charge in our DFT code's intrinsic atomic orbitals.", "band_edges_eV": {"HSE06": {"Si": {"valence": 0.0, "conduction": 1.13}, "amorphous SiO₂": {"valence": -3.59, "conduction": 3.88}}, "HISS": {"Si": {"valence": 0.0, "conduction": 1.41}, "amorphous SiO₂": {"valence": -4.09, "conduction": 4.46}}, "TASK": {"Si": {"valence": 0.0, "conduction": 1.0}, "amorphous SiO₂": {"valence": -3.37, "conduction": 5.13}}, "r²SCAN": {"Si": {"valence": 0.0, "conduction": 0.76}, "amorphous SiO₂": {"valence": -3.01, "conduction": 3.35}}, "G₀W₀ from HSE06, in the bulk crystal, on HSE06's scale, with no like correction to the defect's levels": {"known_error": "G₀W₀'s edges aren't shown to be better than the hybrids'. It has no vertex terms or vibrations, its gap of Si is 1.41 eV, or 26% over the 1.12 measured at room temperature, and a start from r²SCAN made seven crystals' gaps 6 to 15% narrower.", "Si": {"valence": -0.55, "conduction": 0.86}}}, "reaction_energy_at_mid-gap_eV": {"exchanging atoms with fcc Al and Si": {"HSE06": -1.44, "HISS": -1.44, "r²SCAN": -1.55}}, "effect on the gap of Si": {"bare, it has a deep level in the gap; with the passivant, it is neutral across the gap": ["HSE06", "HISS", "r²SCAN"]}, "lowest_held_charges_as_the_Fermi_level_rises_through_that_gap": {"bare": {"HSE06": ["+1", "0"], "HISS": ["+1", "0"], "TASK": ["0"], "r²SCAN": ["+1", "0"]}, "passivated": {"HSE06": ["0"], "HISS": ["0"], "r²SCAN": ["0"]}}, "charge_transition_levels_eV": {"bare": {"0/−1": {"HSE06": 2.01, "HISS": 2.4, "TASK": 2.06}}, "passivated": "No deep level was found."}, "agreement_of_the_functionals": {"all_give_the_reaction_with_the_elements_one_sign": true, "all_give_one_effect_on_the_gap": true}, "bare_at_mid-gap_in_HSE06": [{"charge": "+1", "net_spin_moment_mu_B": 0, "atoms": [{"atom": "Si126", "bonds_angstrom": {"O208": 1.567, "O204": 1.585, "O172": 1.592, "O168": 1.815}, "bond_angles_degrees": [102.0, 105.3, 109.4, 112.0, 113.8, 114.4], "iao_charge": 1.84, "iao_charge_in_the_clean_stack": 1.58}], "new_bonds_angstrom": {"Si126–O168": 1.81}, "largest_move_of_a_host_atom_angstrom": {"within 5 Å": 1.83, "beyond": 0.72}, "included_correction_for_periodic_images_eV": 0.11}], "passivated_in_HSE06": [{"charge": "0", "net_spin_moment_mu_B": 0, "atoms": [{"atom": "Al232", "bonds_angstrom": {"O208": 1.655, "O172": 1.668, "O204": 1.672}, "bond_angles_degrees": [116.5, 118.6, 124.9], "iao_charge": 1.51}], "new_bonds_angstrom": {"O172–Al232": 1.67, "O204–Al232": 1.67, "O208–Al232": 1.66}, "largest_move_of_a_host_atom_angstrom": {"within 5 Å": 0.21, "beyond": 0.11}, "included_correction_for_periodic_images_eV": 0.0, "near_atoms_angstrom": {"Al232": [0.0, 0.0, 0.0], "O208": [-1.65, -0.08, -0.08], "O172": [0.65, 0.64, 1.4], "O204": [0.89, -0.55, -1.3], "Si139": [0.41, -0.69, -2.82], "Si143": [2.11, 0.54, 2.01], "Si147": [-2.88, -1.07, 0.07], "O199": [2.81, -0.87, 1.59], "O210": [-1.01, -1.48, -2.96], "O194": [0.16, 0.79, -3.39], "O168": [1.2, -3.29, 0.41], "O203": [-2.57, -2.51, -0.6], "O169": [-3.05, -1.45, 1.65], "O212": [3.04, 1.73, 1.44], "O217": [-0.98, -3.18, 1.87], "O200": [-1.36, -1.34, 3.65], "Si144": [-2.14, -2.34, 2.65]}}], "higher_forms_with_the_passivant": {"charge 0": {"HSE06": [{"eV_higher": 0.09, "net_spin_moment_mu_B": 0, "new_bonds_angstrom": {"O168–Al232": 2.08, "O172–Al232": 1.71, "O204–Al232": 1.69, "O208–Al232": 1.68}}]}}, "run_times": ["r²SCAN relaxation in our DFT code, 8 runs (230 to 231 atoms): 48 to 317 s each on 16 vCPUs (AMD EPYC).", "search of the defect's forms with the learned potential PET-MAD, 2 runs (230 atoms): 196 to 220 s each on 16 vCPUs (Intel Xeon).", "r²SCAN single point with a search for lower states in our DFT code, 5 runs (230 to 231 atoms): 91 to 881 s each on 16 vCPUs (AMD EPYC).", "r²SCAN rough single points on the proposed forms in our DFT code, 5 runs (230 atoms): 18 to 104 s each on 16 vCPUs (AMD EPYC, AMD EPYC 9755).", "HSE06 relaxation in our DFT code (231 atoms): 241 s on 16 vCPUs (AMD EPYC).", "HSE06 single point with a search for lower states in our DFT code, 2 runs (230 to 231 atoms): 35 to 36 s each on one H100.", "HSE06 relaxation in our DFT code, 2 runs (230 atoms): 18 to 32 s each on one H200.", "HSE06 relaxation in our DFT code, 3 runs (230 atoms): 16 to 23 s each on one H100.", "HSE06 single point with a search for lower states in our DFT code, 3 runs (230 atoms): 27 to 85 s each on one H200.", "HISS single point with a search for lower states in our DFT code, 3 runs (230 atoms): 47 to 67 s each on one H200.", "HISS single point with a search for lower states in our DFT code, 2 runs (230 to 231 atoms): 45 to 59 s each on one H100.", "TASK single point with a search for lower states in our DFT code, 4 runs (230 to 231 atoms): 84 to 429 s each on 16 vCPUs (AMD EPYC).", "r²SCAN relaxation in our DFT code, 3 runs (230 atoms): 11 to 12 s each on one H100.", "r²SCAN single point with a search for lower states in our DFT code (230 atoms): 11 s on one H100."]}